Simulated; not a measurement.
{"property": "capture of carriers at a defect's level", "host": "zinc-blende GaAs", "formula": "GaAs", "space_group": "F-43m", "defect": "Ga on a site of As next to Sn on a site of Ga", "symbol": "Ga_As–Sn_Ga", "level": "(0/-1)", "series": ["Capture at the levels of Ga_As–Sn_Ga in zinc-blende GaAs", "Capture at the (0/-1) level of Ga_As in zinc-blende GaAs, alone and with a neighbouring defect", "Capture at the (0/-1) level of Sn_Ga in zinc-blende GaAs, alone and with a neighbouring defect"], "method": "Every value is calculated by DFT, and not measured, in our plane-wave PAW DFT code. Each is under its method's name: the screened hybrid HSE06; DD-r²SCAN, which is r²SCAN with a share of 1/ε∞ = 0.086 of unscreened exact exchange; the middle-range hybrid HISS; or plain r²SCAN, whose gap is too narrow. The cell has 216 sites, on r²SCAN's lattice, with one mean-value k-point and smooth cutoffs centred on 300 eV (HSE06 and HISS) and 360 eV (DD-r²SCAN and r²SCAN). The defect's runs and the band edges take large frozen cores for As. Each charge's start came from a search of many sites, shapes and spins in r²SCAN and HSE06, on an earlier build. HSE06 relaxed those starts. To find two states that a downhill path joins, one charge's structure is then given the other charge and relaxed. Each method relaxed both states at those spins, and followed each along the line through the minima, with closed shells kept unpolarised. Lower electronic states were searched for at both minima's structures, and not at the other points. The points take a looser SCF tolerance than the default, which moved a test's energy by under 0.2 meV. Where the carrier leaves its orbital on the defect, the difference of the two curves is extended as a straight line. Levels have Kumagai and Oba's correction (Phys. Rev. B 89, 195205), and count from that method's own band edges. The ions beyond the cell are added, as a second vibration that a point charge displaces, to the relaxation energies, Huang–Rhys factors, light, barriers and cross-sections. Cross-sections follow Alkauskas, Yan and Van de Walle (Phys. Rev. B 90, 075202), on each method's anharmonic curves. All take HSE06's electron–phonon coupling with the bands within 26 meV of the edge, uncorrected for the cell's charge, and a point charge's Sommerfeld factor at HSE06's harmonic mean mass. That analysis is by our own code. There is no spin–orbit coupling, dispersion term, vibrational entropy or narrowing of the gap by vibrations.", "lab_check": {"result": "This kind missed most of the marks that were set before it was compared with measurements. Only its levels passed. The figures are HSE06's, mostly for Si, Ge and GaN, and no gate oxide or silicon nitride was checked.", "levels": "Passed in HSE06 and DD-r²SCAN, and missed in the other two. 55 of 57 were found, and missed by 0.13 eV on average (10% of the gap), and by up to 0.67. DD-r²SCAN's missed by 0.13, HISS's by 0.18 and r²SCAN's by 0.28. Differences within a host missed by 0.14 eV, which is 90% of their mean size, though those over 0.2 eV had the right sign in 93% of pairs. The only three in oxides (Ga₂O₃ and ZnO) were all about 0.4 eV too shallow (34 to 71% of their depth). HSE06's gaps of GaN and AlN are 8% too narrow, and the other hybrids' 5 to 16% too wide. Oxides' gaps may be further off.", "relaxation_energies": "Missed. 20 were too large by 0.17 eV on average (53% of the measured mean), as an offset and not a factor, and the other hybrids' were larger still. In GaN about 0.07 eV of that comes from how the measured ones are defined. Changes within a host were good to 28%, and those over 0.1 eV had the right sign in 96% of pairs. Ten phonon energies were 37% too low, largely as they leave out the ions beyond the cell.", "light": "Missed. All 16 energies were too low, by 0.45 eV on average (17%; DD-r²SCAN's missed by 12% and HISS's by 11%) and by up to 1.3 in ZnO, though changes over 0.2 eV within a host all had the right sign. Ten widths in GaN were within 11% on average, but their order was unreliable.", "cross_sections": "Missed badly. 30 of 44 got a value. The 16 that release under three times their relaxation energy were off by a median factor of 10, and by up to 10⁵. The other 14 were off by a median factor of about 6,000, and by up to 10¹⁰ or more, nearly all too low, as were all 7 at attractive centres.", "barriers": "Missed. The cross-sections' own had a value for only 11, which missed by 0.02 eV on average, or as much as their size. Of the 16 classical barriers on the curves, 8 were under 0.1 eV, and the rest were 0.12 to 2.3 eV. So a high barrier or a small cross-section here doesn't show that the real capture is slow."}, "known_error": "A random sample, of 69 levels of 25 defects, was repeated in HSE06 in a cell about twice as large, at one k-point. In gaps over 2 eV the levels moved by 0.3% of the gap on average, the relaxation energies by 1.5% of their mean and the barriers by 5% of theirs. In narrower gaps those were 1.3%, 7% and 27%, the last mostly in a few cases. Cross-sections typically moved under twofold, but at worst by over 10⁵ (in Ge). By the later, fuller set of those repeats, about one in nine distances between the minima, and one in seven Huang–Rhys factors, moved by 10% or more. Searching 26 crossings in all coordinates changed their barriers by about 20% of their mean, and lowered 5 by over 0.1 eV. In a small cell, VASP's HSE06 repeated 172 sums of the two relaxation energies to 0.3% of their mean in the wider gaps, and to 0.5% in the narrower. In one more it ended in another electronic state, and was 55% higher. A barrier that rests on an extended curve is rough. Searching 61 defects again, with three times the random moves, found a lower state at 7 of their 183 stable charges (4%).", "definitions": "Q is the mass-weighted distance along the straight line from the higher charge's minimum (x = 0) to the lower's (x = 1). A charge's relaxation energy is its energy at the other's structure above its own minimum. Its phonon energy is from the cell's curvature along Q about that minimum, and its Huang–Rhys factor counts the phonons in its relaxation. A barrier on the curves is the least classical energy at which the two states meet, with the carrier at its band's edge. Tunnelling or a crossing off the line can make a real activation energy far lower, and a repulsive centre's field adds to it. Marcus's is (released − λ)²/4λ, for the mean relaxation energy λ, where the two are within twofold. A capture is inverted if it releases more than the final charge's relaxation energy. Light's energies are vertical ones, between the level and that band's edge. They're given where they lie in the gap and both charges keep the carrier on the defect, and don't show that it glows. A width is at half height, for a Gaussian. It takes one vibration along the line for all those in the cell, and so is narrower than they would give wherever soft and stiff ones both take part. A cross-section is for direct capture by many phonons alone, into one final structure, and is the coefficient over √(3kT/m), with the density-of-states mass. It leaves out capture through excited or hydrogen-like states, other vibrations, Auger capture and light, so a real one can be far larger. The carrier is taken to be in its band, though many oxides trap holes by themselves. A host's atom between the sites, with an empty site beside it, has sometimes just swung aside by about 1 Å, with its bonds whole. A small v is a vacancy.", "notes_with_values_in_HSE06_unless_they_name_another_method": ["Some of these results are doubtful; see the notes after them."], "band_gap_eV": {"HSE06": 1.35, "DD-r²SCAN": 1.35, "HISS": 1.72, "r²SCAN": 0.96}, "level_above_valence_band_eV": {"HSE06": 0.44, "DD-r²SCAN": 0.44, "HISS": 0.55, "r²SCAN": 0.28}, "distance_between_the_minima_u½Å": {"HSE06": 2.35, "DD-r²SCAN": 2.19, "HISS": 2.37, "r²SCAN": 1.97}, "longest_move_of_an_atom_Å": {"HSE06": 0.11, "DD-r²SCAN": 0.1, "HISS": 0.12, "r²SCAN": 0.09}, "part_of_each_relaxation_energy_from_ions_beyond_the_cell_eV": 0.01, "states": [{"charge": 0, "net_spin_μB": 1, "structure_in_HSE06": "One Sn lies on a 4-fold site of Ga, with 1 Ga at 2.57 Å and 3 As at 2.61 to 2.62 Å. One Ga lies on a 4-fold site of As, with 3 Ga at 2.39 to 2.52 Å and 1 Sn at 2.57 Å. Those two atoms are 2.57 Å apart.", "relaxation_energy_eV": {"HSE06": 0.17, "DD-r²SCAN": 0.15, "HISS": 0.22, "r²SCAN": 0.11}, "phonon_energy_meV": {"HSE06": 15, "DD-r²SCAN": 16, "HISS": 17, "r²SCAN": 15}, "Huang_Rhys_factor": {"HSE06": 10.0, "DD-r²SCAN": 9.1, "HISS": 12.0, "r²SCAN": 7.0}}, {"charge": -1, "net_spin_μB": 0, "structure_in_HSE06": "One Sn lies on a 4-fold site of Ga, with 1 Ga at 2.55 Å and 3 As at 2.62 Å. One Ga lies on a 4-fold site of As, with 3 Ga at 2.37 Å and 1 Sn at 2.55 Å. Those two atoms are 2.55 Å apart.", "relaxation_energy_eV": {"HSE06": 0.23, "DD-r²SCAN": 0.21, "HISS": 0.29, "r²SCAN": 0.16}, "phonon_energy_meV": {"HSE06": 19, "DD-r²SCAN": 19, "HISS": 21, "r²SCAN": 18}, "Huang_Rhys_factor": {"HSE06": 12.0, "DD-r²SCAN": 11.0, "HISS": 13.0, "r²SCAN": 8.3}}], "electron_capture": {"reaction": "Ga_As–Sn_Ga(0) + e⁻ → Ga_As–Sn_Ga(-1)", "centre": "neutral", "energy_released_eV": {"HSE06": 0.91, "DD-r²SCAN": 0.91, "HISS": 1.17, "r²SCAN": 0.68}, "barrier_on_the_curves_eV": {"HSE06": 0.38, "DD-r²SCAN": 0.42, "HISS": 0.52, "r²SCAN": 0.28}, "Marcus's_barrier_eV": {"HSE06": 0.64, "DD-r²SCAN": 0.75, "HISS": 0.82, "r²SCAN": 0.56}, "emitted_light_eV": {"HSE06": 0.69, "DD-r²SCAN": 0.7, "HISS": 0.88, "r²SCAN": 0.52}, "its_width_at_0_K_eV": {"HSE06": 0.16, "DD-r²SCAN": 0.16, "HISS": 0.19, "r²SCAN": 0.14}, "absorbed_light_that_frees_the_carrier_eV": {"HSE06": 1.08, "DD-r²SCAN": 1.06, "HISS": 1.39, "r²SCAN": 0.79}, "doubts_on_the_cross_section": "In HSE06 the capture releases over three times its relaxation energy, where one vibration gives far too little, and other routes usually take over. The coupling along the line is very weak, as it is where symmetry forbids it, so other vibrations, or a band just past the edge, may carry the capture. With the coupling at Ga_As–Sn_Ga(0) instead, HSE06 gives 7.5e-23 cm².", "direct_multiphonon_cross_section_at_300_K_cm²": {"HSE06": 5.6e-24, "DD-r²SCAN": 1.8e-24, "HISS": "under 1e-24", "r²SCAN": 1.4e-22}, "in_HSE06": {"coupling_eV_per_u½Å": 0.0002, "coupling_taken_at": "Ga_As–Sn_Ga(-1)", "Sommerfeld_factor_at_300_K": 1.0, "coefficient_at_300_K_cm³_per_s": 2.7e-16, "cross_section_cm²": {"150 K": "under 1e-24", "450 K": 1.8e-22}, "its_activation_energy_near_300_K_eV": 0.25}}, "hole_capture": {"reaction": "Ga_As–Sn_Ga(-1) + h⁺ → Ga_As–Sn_Ga(0)", "centre": "attractive", "energy_released_eV": {"HSE06": 0.44, "DD-r²SCAN": 0.44, "HISS": 0.55, "r²SCAN": 0.28}, "barrier_rests_on_an_extended_curve_in": "HSE06, DD-r²SCAN, HISS and r²SCAN", "barrier_on_the_curves_eV": {"HSE06": 0.16, "DD-r²SCAN": 0.23, "HISS": 0.19, "r²SCAN": 0.1}, "Marcus's_barrier_eV": {"HSE06": 0.07, "DD-r²SCAN": 0.1, "HISS": 0.08, "r²SCAN": 0.04}, "emitted_light_eV": {"HSE06": 0.27, "DD-r²SCAN": 0.29, "HISS": 0.33, "r²SCAN": 0.17}, "its_width_at_0_K_eV": {"HSE06": 0.12, "DD-r²SCAN": 0.11, "HISS": 0.14, "r²SCAN": 0.09}, "absorbed_light_that_frees_the_carrier_eV": {"HSE06": 0.66, "DD-r²SCAN": 0.65, "HISS": 0.84, "r²SCAN": 0.44}, "doubts_on_the_cross_section": "An attractive centre often captures much faster through its hydrogen-like states.", "direct_multiphonon_cross_section_at_300_K_cm²": {"HSE06": 6e-15, "DD-r²SCAN": 1.2e-15, "HISS": 2.2e-15, "r²SCAN": 2.9e-14}, "its_range_among_the_hybrids_in_decades": 0.7, "in_HSE06": {"coupling_eV_per_u½Å": 0.03, "coupling_taken_at": "Ga_As–Sn_Ga(0)", "Sommerfeld_factor_at_300_K": 4.5, "coefficient_at_300_K_cm³_per_s": 9.2e-08, "cross_section_cm²": {"150 K": 1.4e-15, "450 K": 1.4e-14}, "its_activation_energy_near_300_K_eV": 0.06}}, "agreement_between_methods": {"the_level_lies": {"in the gap's lower half": "HSE06, DD-r²SCAN, HISS and r²SCAN"}, "the_lower_barrier_on_the_curves_is": {"the hole's": "HSE06, DD-r²SCAN, HISS and r²SCAN"}, "the_electron's_capture_is": {"inverted": "HSE06, DD-r²SCAN, HISS and r²SCAN"}, "the_hole's_capture_is": {"inverted": "HSE06, DD-r²SCAN, HISS and r²SCAN"}, "range_of_λ_among_the_hybrids_as_percent_of_its_mean": 37}, "atoms_in_HSE06": {"orbital_that_takes_the_carrier": "By Löwdin's projections at x = 0.5 and one k-point, which can make like atoms differ, it has 21% on Ga1 (mostly p) and 16% on Ga4 (mostly p), and 18% on the half of the atoms that is furthest from the defect.", "bonds_and_near_distances_that_change_most_Å_from_0_to_-1": ["Ga4–Ga1 2.525 → 2.369", "Ga4–As4 2.438 → 2.476", "As5–Ga6 2.466 → 2.432", "Ga7–As6 2.465 → 2.432", "As4–Ga5 2.454 → 2.427", "Ga3–As7 2.441 → 2.468"], "columns": "atom | place at x = 0, in Å from the defect's middle | move to x = 1, in Å | moments at x = 0 and 1, in μB | Bader charges likewise", "nearest_atoms": ["Sn1 | 0.73 -0.77 0.73 | -0.02 0.04 -0.02 | 0.02 0.00 | 0.59 0.61", "Ga1 | -0.73 0.77 -0.73 | -0.04 -0.03 -0.04 | 0.21 0.00 | -0.02 -0.03", "Ga2 | 0.79 1.98 -2.12 | 0.00 0.02 0.09 | 0.04 0.00 | 0.56 0.55", "Ga3 | -2.12 1.98 0.79 | 0.10 0.02 0.00 | 0.04 0.00 | 0.56 0.55", "Ga4 | -2.11 -0.84 -2.10 | 0.08 0.02 0.07 | 0.18 0.00 | 0.61 0.55", "As1 | 2.30 -2.32 -0.66 | -0.02 0.01 0.00 | 0.00 0.00 | -0.80 -0.81", "As2 | -0.66 -2.32 2.30 | 0.00 0.01 -0.02 | 0.00 0.00 | -0.80 -0.81", "As3 | 2.29 0.63 2.29 | -0.01 0.00 0.00 | 0.02 0.00 | -0.80 -0.81", "As4 | -3.48 0.62 -3.48 | 0.01 -0.05 0.01 | 0.04 0.00 | -0.80 -0.81", "As5 | -0.61 -2.23 -3.46 | -0.04 -0.03 -0.02 | 0.05 0.00 | -0.80 -0.81", "As6 | -3.46 -2.23 -0.61 | -0.02 -0.03 -0.04 | 0.05 0.00 | -0.80 -0.81", "As7 | -3.51 0.60 2.26 | 0.03 0.01 -0.03 | 0.00 0.00 | -0.81 -0.81", "Ga5 | -4.89 -0.82 -4.89 | 0.00 0.01 0.00 | 0.01 0.00 | 0.81 0.81", "Ga6 | -2.04 -3.66 -4.88 | 0.00 -0.01 -0.01 | 0.02 0.00 | 0.81 0.81", "Ga7 | -4.88 -3.66 -2.04 | -0.01 -0.01 0.00 | 0.02 0.00 | 0.81 0.81"]}, "curves_in_HSE06": {"columns": "x | Q in u½Å | the cell's energy in eV above its own minimum, of Ga_As–Sn_Ga(0) | of Ga_As–Sn_Ga(-1). Brackets mark a point that the curve leaves out, as one charge's electrons are changing their state there or before it, and a dash one that wasn't obtained.", "points": ["-4.24 | -9.95 | 2.561 | (4.104)", "-3.05 | -7.16 | 1.385 | 2.811", "-1.97 | -4.62 | 0.592 | 1.632", "-0.94 | -2.22 | 0.139 | 0.752", "0.00 | 0.00 | 0.000 | 0.213", "0.25 | 0.59 | 0.010 | 0.122", "0.50 | 1.17 | 0.039 | 0.055", "0.75 | 1.76 | 0.088 | 0.014", "1.00 | 2.35 | 0.155 | 0.000", "1.79 | 4.21 | (0.355) | 0.154", "2.54 | 5.97 | – | 0.626", "3.25 | 7.64 | – | 1.430", "3.95 | 9.27 | – | 2.636"]}, "host_crystal": {"primitive_cell_Å": ["2.8340 -2.8341 0.0000", "-2.8340 0.0000 -2.8340", "2.8340 2.8341 0.0000"], "supercell_matrix": [[3, 6, 3], [3, 0, 3], [3, 0, -3]], "nearest_image_Å": 17, "means_over_directions_in_r²SCAN": {"optical_permittivity": 11.67, "static_permittivity": 13.6, "mean_longitudinal_optical_phonon_meV": 36}, "masses_of_one_band_and_valley_in_HSE06": {"electron": {"density_of_states": 0.061, "harmonic_mean": 0.061}, "hole": {"density_of_states": 0.58, "harmonic_mean": 0.13}}}, "notes_on_the_results": {"notes_with_values_in_HSE06_unless_they_name_another_method": ["The search for starts, in HSE06 or r²SCAN, met a state well under its own lowest Ga_As–Sn_Ga(0), at this charge or another, in which the host had rearranged further or another defect had formed. That state wasn't taken as a start.", "The search for starts, in HSE06 or r²SCAN, met a state well under its own lowest Ga_As–Sn_Ga(-1), at this charge or another, in which the host had rearranged further or another defect had formed. That state wasn't taken as a start.", "In this host bonds that should be equal can come out slightly unequal. "]}, "run_times": ["HSE06 relaxation and search for lower electronic states in our DFT code, 3 runs (216 atoms): 25 to 35 s each on one H100.", "HSE06 in our DFT code: both charges' relaxations, the points of both curves, and the searches for lower electronic states (216 atoms): 275 s on one H100.", "HSE06 relaxation of the perfect supercell, and band edges in the primitive cell, in our DFT code (216 atoms): 13 s on one H200.", "HSE06 electron–phonon couplings with the band edges in our DFT code (216 atoms): 179 s on one H100.", "DD-r²SCAN in our DFT code: both charges' relaxations, the points of both curves, and the searches for lower electronic states (216 atoms): 344 s on one H100.", "DD-r²SCAN relaxation of the perfect supercell, and band edges in the primitive cell, in our DFT code (216 atoms): 17 s on one H100.", "HISS in our DFT code: both charges' relaxations, the points of both curves, and the searches for lower electronic states (216 atoms): 342 s on one H100.", "HISS relaxation of the perfect supercell, and band edges in the primitive cell, in our DFT code (216 atoms): 24 s on one H100.", "r²SCAN in our DFT code: both charges' relaxations, the points of both curves, and the searches for lower electronic states (216 atoms): 1,892 s on 32 vCPUs (AMD EPYC 9755).", "r²SCAN relaxation of the perfect supercell, and band edges in the primitive cell, in our DFT code (216 atoms): 34 s on 32 vCPUs (AMD EPYC)."]}